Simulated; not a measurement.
{"formula": "Cs3Au3As2", "space_group": "R-3m", "property": "electric field gradients and quadrupole couplings", "method": {"name": "r²SCAN+rVV10", "program": "dft", "known_error": "These runs use's own PAW data, which differ from the ground state's."}, "notes": ["The gradients are for atoms at rest. Vzz is the tensor's principal value of largest size. A coupling is the size of eQVzz/h, for the isotope's tabulated quadrupole moment Q (Stone, IAEA, INDC(NDS)-0833, 2021). A site's number counts its element's sites in the structure's order.", "Spin–orbit coupling is left out, which can move the gradients at and beside Au. In our tests it moved some heavy elements' by next to nothing, and Bi's in Bi₂Se₃ by over half.", "The remaining notes are on the crystal's structure and ground state.", "The gap in r²SCAN+rVV10 is typically 20 to 30% too narrow, by our tests.", "With spin–orbit coupling a gap in r²SCAN+rVV10 is usually too narrow, so it needn't be nearer the real one than the gap without."], "structure": {"cell": {"a": 6.515, "c": 21.094}, "sites": [["Cs", "3a", 0, 0, 0], ["Cs", "6c", 0, 0, 0.413], ["Au", "9d", 0.5, 0, 0.5], ["As", "6c", 0, 0, 0.2443]], "relaxed_in": "r²SCAN+rVV10", "starting_structure": "a calculated one, made by putting other elements into a structure from the Materials Project or the Crystallography Open Database and relaxing it with the learned potential PET-OMat"}, "values": {"sites": {"Cs1": {"Vzz_1e21_V_per_m2": -7.93, "asymmetry": 0.0, "isotope": "133Cs", "quadrupole_coupling_size_MHz": 0.658, "highest_NQR_line_MHz": 0.141}, "Cs2": {"Vzz_1e21_V_per_m2": 2.09, "asymmetry": 0.0, "isotope": "133Cs", "quadrupole_coupling_size_MHz": 0.173, "highest_NQR_line_MHz": 0.037}, "Au": {"Vzz_1e21_V_per_m2": -51.6, "asymmetry": 0.12, "Vzz_axis": "towards a neighbouring As", "isotope": "197Au", "quadrupole_coupling_size_MHz": 682, "highest_NQR_line_MHz": 342}, "As": {"Vzz_1e21_V_per_m2": -1.52, "asymmetry": 0.0, "isotope": "75As", "quadrupole_coupling_size_MHz": 11.4, "highest_NQR_line_MHz": 5.72}}}, "ground_state": {"method": "r²SCAN+rVV10", "program": "dft", "energy_above_hull_meV_per_atom": 0, "magnetic_order": "none"}, "notes_on_the_results": {"notes": ["Among the atoms of Au, Vzz lies along 3 different directions.", "By Löwdin's projections in the DFT code, Au's d orbitals hold 9.68 electrons, and dxy + dx²−y² − (dxz + dyz)/2 − dz² is +0.16, with z along the axis of Vzz. These counts move charge from anions to cations, so they compare only between sites with like neighbours, and to about 0.03 electron. A positive imbalance makes Vzz more positive, but uneven p orbitals, which aren't counted, often outweigh it.", "The gradient at Au is less sure than the known error says. Those of linear gold(I) were 11 to 38% too small, and those of square-planar gold(III) up to 1.9 mm/s off, most of all where the measured one is near zero."]}, "run_times": {"this_property": ["r²SCAN+rVV10 single point with electric field gradients (8 atoms, 196 k-points): 23 s on 4 vCPUs (Intel Xeon).", "r²SCAN+rVV10 single point (8 atoms, 196 k-points): 57 s on 4 vCPUs (Intel Xeon).", "Together these used 5.3 vCPU-minutes."]}}